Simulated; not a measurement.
{"formula": "K4CdZnGe2", "space_group": "C2/m", "property": "effective masses", "method": {"name": "r²SCAN without spin–orbit coupling or phonons, as the bare bands' conductivity masses, averaged over each edge's carriers at 300 K", "program": "The DFT code and BoltzTraP2 26.3.1", "known_error": "In our tests against HSE06 with spin–orbit coupling, r²SCAN's mean masses were 8% off for the electrons of 12 semiconductors and 13% off for the holes of nine, which were mostly too light."}, "notes": ["A carrier's mass is the harmonic mean over directions.", "The distance to the next band is the least at one k-point, among the states within 0.1 eV of the edge.", "Coordinates of k are in the reciprocal axes of the conventional cell."], "caution": "The crystal's structure or ground state is in some doubt; see the notes after the results.", "structure": {"cell": {"a": 7.998, "b": 10.484, "c": 6.16, "beta": 91.17}, "sites": [["K", "8j", 0.1403, 0.3301, 0.7487], ["Cd", "2a", 0, 0, 0], ["Zn", "2c", 0, 0, 0.5], ["Ge", "4i", 0.2463, 0, 0.734]], "relaxed_in": "r²SCAN", "starting_structure": "a calculated one from the Open Quantum Materials Database"}, "values": {"electron_mass_mₑ": 0.63, "electron_masses_by_direction_mₑ": {"at 6° from the normal to the ab plane": 0.37, "along b": 0.7, "at 6° from a": 1.5}, "electron_density_of_states_mass_mₑ": 0.9, "effective_density_of_conduction_states_at_300_K_per_cm3": 2.1e+19, "conduction_bottom_at": "near k = (0.08, 0, −0.03)", "distance_to_the_next_conduction_band_eV": 0.37, "hole_mass_mₑ": 1.0, "hole_masses_by_direction_mₑ": {"along b": 0.72, "at 2° from the normal to the ab plane": 0.85, "at 2° from a": 2.5}, "hole_density_of_states_mass_mₑ": 1.1, "effective_density_of_valence_states_at_300_K_per_cm3": 2.8e+19, "valence_top_at": "zone-boundary point k = (0, 1, 0)", "distance_to_the_next_valence_band_eV": 0.66}, "ground_state": {"method": "r²SCAN", "program": "dft", "energy_above_hull_meV_per_atom": 2, "magnetic_order": "none"}, "notes_on_the_results": {"notes": ["The remaining notes are on the crystal's structure and ground state.", "In r²SCAN, a gap as narrow as this crystal's is often half the real one, or less."]}, "run_times": {"this_property": ["r²SCAN single point with band energies, 3 runs (8 atoms, 96 k-points): from 12 s (bands at 1 k-point) to 16 s (bands at 53 k-points) on 4 vCPUs, summing to 42 s.", "r²SCAN single point with band energies, 4 runs (8 atoms, 96 k-points): from 10 s (bands at 246 k-points) to 14 s (bands at 320 k-points) on 16 vCPUs, summing to 46 s.", "BoltzTraP2, band interpolation and Boltzmann transport (8 atoms, 4 bands, 615 irreducible k-points): 29 s on 4 vCPUs (Intel Xeon).", "Together these used 17 vCPU-minutes."]}}